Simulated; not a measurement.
{"title": "First ligand exchange, on AlN(10-10), with one NH₂ on each top Al and one H on each top N: AlMe₂(OiPr) monomer binds at N–H and loses Me as CH₄", "sort": "first ligand exchange", "process": "Steps of this sort occur in a precursor's half-cycle of atomic layer deposition. These molecules and this surface are one of many combinations that were calculated for comparison, and need not be a working process.", "equation": "N–H* + AlMe₂(OiPr) → N–AlMe(OiPr)* + CH₄", "notation": "A star marks what is bound to the surface. Me is methyl and OiPr is isopropoxo. AlMe₂(OiPr) arrives as a monomer. Such compounds can form dimers or chains, and the energies leave out what it takes to part those.", "surface": "AlN(10-10), with one NH₂ on each top Al and one H on each top N", "molecules": ["AlMe₂(OiPr), isopropoxodimethylaluminium (DMAI)", "CH₄, methane"], "series": [{"series": "on several surfaces: AlMe₂(OiPr) monomer binds at X–H and loses Me as CH₄", "what_changes": "the surface", "here": "AlN(10-10), with one NH₂ on each top Al and one H on each top N"}, {"series": "on AlN(10-10), with one NH₂ on each top Al and one H on each top N: a precursor of Al binds at N–H and loses Me as CH₄", "what_changes": "the rest of the precursor", "here": "AlMe₂(OiPr) monomer"}, {"series": "on AlN(10-10), with one NH₂ on each top Al and one H on each top N: AlMe₂(OiPr) monomer loses one Me after another, the first as it arrives from the gas", "what_changes": "the number of ligands already lost", "here": 0}], "method": {"slab": "The slab was cut from the bulk crystal, with 4 bilayers and the same ending on its back. That and the lowest 2 bilayers are held. The best arrangements from annealing with the learned potential PET-MAD-S were at most 0.01 eV lower in DFT. The cell has r²SCAN+rVV10's own lattice constants. For this record DFT relaxed all but the 72 held atoms of the slab's 144 (Al₄₈N₆₀H₃₆), in a periodic cell of 10.56 by 9.95 Å at 118° (0.93 nm²) that is 32.5 Å high.", "dft": "Plane-wave PAW DFT in our DFT code, with a cutoff of 540 eV (around which the plane waves fade out), the Γ point alone, Gaussian smearing of 0.01 eV and a dipole correction. Each gas is one molecule in a box, at the same cutoff. Structures were converged on r²SCAN+rVV10's own forces, to 0.03 eV/Å unless a doubt says otherwise, by our optimiser, in which a learned potential only chooses the next point. Each energy is then a single point with a search for lower electronic states, magnetic ones included. The values in HSE06-D3(BJ), rev-vdW-DF2, RPBE and ωB97M-V are such single points on r²SCAN+rVV10's structures, and not those methods' own minima or saddles. RPBE has no dispersion term, so can put a state that dispersion binds, as it does a large adsorbed molecule, far too high.", "search": "Paths were searched with the potential PET-MAD (PET-MAD-S 1.6, learned from r²SCAN without spin), with D3(BJ) added. From 28 choices of reacting atoms it relaxed 250 poses with the bonds half made, tried to climb from 33 of them to saddles, and drove the bonds from 20 other starts, and found 35 paths, repeats included. The choices were of these sorts: at an NH₂ bonded to one Al, with that group's own hydrogen; at an NH bonded to three Al, with that group's own hydrogen; at an NH₂ bonded to one Al, with the proton of a neighbour, an NH₂ bonded to one Al; at an NH bonded to three Al, with the proton of a neighbour, an NH₂ bonded to one Al; at an NH₂ bonded to one Al, with the proton of a neighbour, an NH bonded to three Al; at an NH bonded to three Al, with the proton of a neighbour, an NH bonded to three Al; at an NH bonded to three Al, with that group's own hydrogen, from a start that also touches an NH₂ bonded to one Al; at an NH₂ bonded to one Al, with that group's own hydrogen, from a start that also touches an NH bonded to three Al; and 2 more. A second learned potential made 192 further searches for saddles and relaxed 200 poses of the adsorbed gas. The path that is given began as the second potential's proposal. 10 of the lowest paths were then tried in DFT. The record gives one that runs downhill from the gas if there is one, and otherwise the lowest, preferring those without side reactions. Each saddle has a negative curvature in DFT, and was followed down on both sides. A lower path, or another reaction altogether, may exist. Any barrier between the gas and the path's start wasn't searched for in DFT.", "zero_point_terms": "They are harmonic, from the vibrations of 18 atoms at and around the reacting bonds, with all the others held. Each is for r²SCAN+rVV10's own states, and needn't suit a method whose value is between others. None is given for a value whose free molecule isn't wholly among those atoms.", "warnings": "The optimiser's points go through the program's interface for dynamics, which can warn of a trajectory's energy whenever the search jumps to an unrelated structure. A real change of electronic state at a given structure shows against its single point, and is then listed as a doubt."}, "known_errors": ["This sort of step missed our check against measurements. Against 4 measured apparent activation energies, of silanes with silica's OH and of water with Al–CH₃, with zero-point terms added, r²SCAN+rVV10 was off by 0.27 eV on average (31% of their mean size), and too low in 2. On the same structures the error was 0.26 eV (30%) in HSE06-D3(BJ), 0.28 eV (33%) in rev-vdW-DF2, 0.48 eV (56%) in RPBE. Of 5 differences over 0.3 eV between those cases, r²SCAN+rVV10 had the right sign in 3, and was off by 0.45 eV (55%) on average. One reference was measured in supercritical CO₂, and one is our slope through two measured rates. No barrier of a metal precursor, or on a nitride, was checked. As a rough test of energies, one molecule's ligand exchanges in r²SCAN+rVV10 released this share of a whole cycle's measured heat, which includes the film's condensation: 72% for Al₂O₃.", "In 97 random steps of this kind, searched with one potential, a second search with twice the tries found a path more than 0.1 eV lower, or one with no barrier, in 16, where barriers averaged 0.9 eV. Three slower ones hadn't ended, and neither search can find a mechanism that wasn't among its routes.", "On our structures, mostly of non-metals, VASP's single points repeated 133 of r²SCAN+rVV10's barriers to 0.008 eV on average (1% of their mean size), and 159 reaction energies to 0.012 eV (1%). A finer k-mesh moved such values by under 0.01 eV on average (under 1%), and by 0.17 eV at most.", "Energies are electronic ones, extrapolated to no smearing, with no zero-point, thermal or entropy terms and no spin–orbit coupling. They hold for this slab and coverage, and the slab's size wasn't varied for this case."], "doubts": ["Some of these results are doubtful; see the notes after them."], "reacting_bonds": {"site_and_mechanism": "at an NH₂ bonded to one Al, with the proton of a neighbour, an NH₂ bonded to one Al", "bonds_to_form": ["H111–C150", "Al145–N103"], "bonds_to_break": ["N109–H111", "Al145–C150"]}, "outcome": "One saddle was found on the path.", "values": [{"quantity": "barrier", "definition": "The energy of the saddle less that of the adsorbed complex. The path itself starts 0.53 eV above the latter, and no barrier between those two was calculated.", "eV": {"r²SCAN+rVV10": 1.16, "HSE06-D3(BJ)": 1.21, "rev-vdW-DF2": 1.1, "RPBE": 0.95, "ωB97M-V": 1.37}, "agreement": "The slab's 4 methods with dispersion span 0.27 eV, or 23% of r²SCAN+rVV10's value.", "zero_point_term_to_add_eV": {"r²SCAN+rVV10": -0.07}}, {"quantity": "saddle's energy from the gas", "definition": "The energy of the saddle less that of the reactants apart. It's negative where the saddle lies below the gas's level.", "eV": {"r²SCAN+rVV10": -0.62, "HSE06-D3(BJ)": -0.65, "rev-vdW-DF2": -0.4, "RPBE": 0.79, "ωB97M-V": -0.41}, "agreement": "The slab's 4 methods with dispersion agree on the sign, and span 0.25 eV, or 40% of r²SCAN+rVV10's value. RPBE, without dispersion, has the opposite sign to r²SCAN+rVV10."}, {"quantity": "reverse barrier", "definition": "The energy of the saddle less that of the path's end.", "eV": {"r²SCAN+rVV10": 2.07, "HSE06-D3(BJ)": 2.11, "rev-vdW-DF2": 2.01, "RPBE": 2.02, "ωB97M-V": 2.28}, "agreement": "The slab's 4 methods with dispersion span 0.27 eV, or 13% of r²SCAN+rVV10's value.", "zero_point_term_to_add_eV": {"r²SCAN+rVV10": -0.11}}, {"quantity": "adsorption energy", "definition": "The energy of the adsorbed complex less that of the reactants apart. It's negative where the gas binds, before it reacts. Only places near the reacting sites were searched.", "eV": {"r²SCAN+rVV10": -1.78, "HSE06-D3(BJ)": -1.85, "rev-vdW-DF2": -1.5, "RPBE": -0.16, "ωB97M-V": -1.78}, "agreement": "The slab's 4 methods with dispersion agree on the sign, and span 0.35 eV, or 20% of r²SCAN+rVV10's value. RPBE, without dispersion, has the same sign as r²SCAN+rVV10."}, {"quantity": "reaction energy", "definition": "The energy of the products apart less that of the reactants apart. It's negative where the step releases energy. The surface after was relaxed from this path's end, and may not be in its lowest form.", "eV": {"r²SCAN+rVV10": -2.47, "HSE06-D3(BJ)": -2.53, "rev-vdW-DF2": -2.22, "RPBE": -1.36, "ωB97M-V": -2.45}, "agreement": "The slab's 4 methods with dispersion agree on the sign, and span 0.31 eV, or 13% of r²SCAN+rVV10's value. RPBE, without dispersion, has the same sign as r²SCAN+rVV10."}, {"quantity": "reaction energy to the lowest product found", "definition": "The same equation's energy, to the lowest product of a separate search over sites and conformers, which a learned potential proposed and DFT relaxed. No path to that product was calculated. This case's series take this value. Its route or site, before it relaxed: at an NH bonded to three Al, with that group's own hydrogen, from a start that also touches an NH₂ bonded to one Al. In it N93 is bonded to Al76, Al78, Al87 and Al145; N106 is bonded to H107, H108, Al88 and Al145; Al145 is bonded to O157, N93, N106 and C150.", "eV": {"r²SCAN+rVV10": -2.97, "HSE06-D3(BJ)": -3.07, "rev-vdW-DF2": -2.66, "RPBE": -1.36, "ωB97M-V": -2.99}, "agreement": "The slab's 4 methods with dispersion agree on the sign, and span 0.41 eV, or 14% of r²SCAN+rVV10's value. RPBE, without dispersion, has the same sign as r²SCAN+rVV10."}, {"quantity": "reaction energy before anything leaves", "definition": "The energy of the path's end less that of the reactants apart.", "eV": {"r²SCAN+rVV10": -2.69, "HSE06-D3(BJ)": -2.76, "rev-vdW-DF2": -2.41, "RPBE": -1.23, "ωB97M-V": -2.69}, "agreement": "The slab's 4 methods with dispersion agree on the sign, and span 0.35 eV, or 13% of r²SCAN+rVV10's value. RPBE, without dispersion, has the same sign as r²SCAN+rVV10."}, {"quantity": "desorption energy of what leaves", "definition": "The energy of the products apart less that of the path's end. It includes the surface's relaxation afterwards, and no barrier to it was searched for.", "eV": {"r²SCAN+rVV10": 0.22, "HSE06-D3(BJ)": 0.23, "rev-vdW-DF2": 0.19, "RPBE": -0.13, "ωB97M-V": 0.23}, "agreement": "The slab's 4 methods with dispersion agree on the sign, and span 0.04 eV, or 18% of r²SCAN+rVV10's value. RPBE, without dispersion, has the opposite sign to r²SCAN+rVV10.", "zero_point_term_to_add_eV": {"r²SCAN+rVV10": -0.05}}], "rate_constants": {"about": "log₁₀ of rates in s⁻¹ over one saddle at one site, by harmonic transition-state theory. Each takes its method's energies, and r²SCAN+rVV10's quantum vibrations of the atoms that the zero-point terms cover, with those under 50 cm⁻¹ raised to that. The spread is that of the methods with dispersion. It isn't the whole error, since tunnelling, other paths, anharmonic motion and the other atoms' entropy are left out. None is given where a barrier is too low for the theory, or from a molecule that the method binds by under 3kT. They haven't been checked against measurements, and aren't rates of growth or etching.", "tables": [{"of": "From the adsorbed complex over the saddle. The molecule can desorb instead, so this doesn't rank gases by how readily they react.", "rates": [{"celsius": 100, "log10_per_second": {"r²SCAN+rVV10": -2.2, "HSE06-D3(BJ)": -2.8, "rev-vdW-DF2": -1.3, "RPBE": 0.6, "ωB97M-V": -5.0}, "spread_in_decades": 3.7}, {"celsius": 200, "log10_per_second": {"r²SCAN+rVV10": 0.9, "HSE06-D3(BJ)": 0.4, "rev-vdW-DF2": 1.5, "RPBE": 3.1, "ωB97M-V": -1.4}, "spread_in_decades": 2.9}, {"celsius": 300, "log10_per_second": {"r²SCAN+rVV10": 2.9, "HSE06-D3(BJ)": 2.4, "rev-vdW-DF2": 3.4, "RPBE": null, "ωB97M-V": 1.0}, "spread_in_decades": 2.4}, {"celsius": 400, "log10_per_second": {"r²SCAN+rVV10": 4.2, "HSE06-D3(BJ)": 3.9, "rev-vdW-DF2": 4.7, "RPBE": null, "ωB97M-V": 2.7}, "spread_in_decades": 2.0}]}, {"of": "Backwards from the path's end over the saddle. The molecule can desorb instead, so this doesn't rank gases by how readily they react.", "rates": [{"celsius": 100, "log10_per_second": {"r²SCAN+rVV10": -14.6, "HSE06-D3(BJ)": -15.2, "rev-vdW-DF2": -13.8, "RPBE": null, "ωB97M-V": -17.5}, "spread_in_decades": 3.7}, {"celsius": 200, "log10_per_second": {"r²SCAN+rVV10": -9.1, "HSE06-D3(BJ)": -9.6, "rev-vdW-DF2": -8.4, "RPBE": null, "ωB97M-V": -11.3}, "spread_in_decades": 2.9}, {"celsius": 300, "log10_per_second": {"r²SCAN+rVV10": -5.5, "HSE06-D3(BJ)": -5.9, "rev-vdW-DF2": null, "RPBE": null, "ωB97M-V": -7.3}}, {"celsius": 400, "log10_per_second": {"r²SCAN+rVV10": null, "HSE06-D3(BJ)": -3.3, "rev-vdW-DF2": null, "RPBE": null, "ωB97M-V": -4.5}}]}]}, "states": {"about": "All of these are r²SCAN+rVV10's, unless a key names another method. An atom's number is its place in the cell, and a bonded neighbour is any atom within about 1.3 times the sum of the covalent radii, which at a saddle can be a mere contact. Energies count from the surface before the step, with any arriving gas far away. An imaginary wavenumber is from DFT's curvature along a direction that the optimiser's model gave, so its size is a lower limit. Stiff vibrations are the harmonic ones above 1300 cm⁻¹, of the atoms around the reacting bonds alone. A slab's gap and edges are those of the whole thin slab at its k-points, surface states and underside included, so they aren't the material's own. Where a molecule has no bound empty level, its LUMO is a state of its box. The dipole is the whole cell's, and is positive where its positive end is on top.", "in_order": [{"state": "the surface before the step", "is": "a minimum", "lengths_Å": {"N109–H111": 1.01}, "stiff_vibrations_per_cm": [1571, 1587, 3474, 3483, 3579, 3584], "bonded_neighbours_Å": {"N103": "H105 1.01, H104 1.01, Al87 1.83", "N109": "H111 1.01, H110 1.01, Al89 1.83", "H111": "N109 1.01"}, "bader_charges_e": {"N103": -1.55, "N109": -1.55, "H111": 0.35}, "gap_eV": {"r²SCAN+rVV10": 4.15, "HSE06-D3(BJ)": 4.92}, "band_edges_from_the_vacuum_eV": {"r²SCAN+rVV10": {"highest_filled": -5.27, "lowest_empty": -1.12}, "HSE06-D3(BJ)": {"highest_filled": -5.92, "lowest_empty": -1.0}}, "dipole_e_Å": 0.0}, {"state": "the arriving gas", "is": "a molecule of AlC₅H₁₃O", "lengths_Å": {"Al145–C150": 1.95}, "bonded_neighbours_Å": {"Al145": "O157 1.70, C146 1.94, C150 1.95", "C150": "H151 1.09, H153 1.09, H152 1.09, Al145 1.95"}, "bader_charges_e": {"Al145": 2.4, "C150": -0.75}, "homo_lumo_gap_eV": {"r²SCAN+rVV10": 5.97, "HSE06-D3(BJ)": 6.39}}, {"state": "the adsorbed complex", "is": "a minimum off the path, the lowest that was found with the gas whole, which may lie at another site", "energy_eV": -1.78, "lengths_Å": {"Al145–C150": 1.97, "Al145–N106": 1.99, "Al145–H107": 2.35}, "bonded_neighbours_Å": {"N106": "H107 1.02, H108 1.04, Al88 1.90, Al145 1.99", "H107": "N106 1.02", "Al145": "O157 1.77, C150 1.97, C146 1.99, N106 1.99", "C150": "H152 1.09, H153 1.10, H151 1.10, Al145 1.97"}, "bader_charges_e": {"N106": -1.67, "H107": 0.38, "Al145": 2.46, "C150": -0.7, "sum over the atoms from the gas": -0.01}, "gap_eV": {"r²SCAN+rVV10": 3.92, "HSE06-D3(BJ)": 4.68}, "dipole_e_Å": -0.41, "other_bonds_since_the_reactants": "N106–Al145 formed"}, {"state": "the path's start", "is": "a minimum", "energy_eV": -1.25, "lengths_Å": {"H111–C150": 2.47, "Al145–N103": 1.86, "N109–H111": 1.02, "Al145–C150": 2.01}, "other_bonds_since_the_reactants": "H104–N109 formed, and N103–H104 parted"}, {"state": "the saddle", "is": "a saddle", "energy_eV": -0.62, "lengths_Å": {"H111–C150": 1.39, "Al145–N103": 1.82, "N109–H111": 1.36, "Al145–C150": 2.17}, "angles_deg": {"N109–H111–C150": 169, "Al145–C150–H111": 69, "C150–Al145–N103": 107}, "imaginary_wavenumber_per_cm": 1120, "bonded_neighbours_Å": {"N103": "H105 1.02, Al87 1.80, Al145 1.82", "N109": "H104 1.02, H110 1.03, Al89 1.86", "H111": "C150 1.39", "Al145": "O157 1.77, N103 1.82, C146 1.97, C150 2.17", "C150": "H153 1.09, H151 1.10, H152 1.10, H111 1.39, Al145 2.17"}, "bader_charges_e": {"N103": -1.97, "N109": -1.52, "H111": 0.38, "Al145": 2.48, "C150": -0.59}, "gap_eV": {"r²SCAN+rVV10": 3.75, "HSE06-D3(BJ)": 4.47}, "dipole_e_Å": -0.29, "other_bonds_since_the_reactants": "H104–N109 formed, and N103–H104 parted"}, {"state": "the path's end", "is": "a minimum", "energy_eV": -2.69, "lengths_Å": {"H111–C150": 1.09, "Al145–N103": 1.81, "N109–H111": 4.02, "Al145–C150": 4.67}, "bonded_neighbours_Å": {"N103": "H105 1.02, Al87 1.79, Al145 1.81", "N109": "H104 1.02, H110 1.02, Al89 1.90, Al145 1.99", "H111": "C150 1.09", "Al145": "O157 1.77, N103 1.81, N109 1.99, C146 1.97", "C150": "H152 1.09, H111 1.09, H153 1.09, H151 1.09"}, "bader_charges_e": {"N103": -1.98, "N109": -1.61, "H111": 0.0, "Al145": 2.49, "C150": -0.01}, "gap_eV": {"r²SCAN+rVV10": 3.75, "HSE06-D3(BJ)": 4.46}, "dipole_e_Å": -0.29, "other_bonds_since_the_reactants": "H104–N109 and N109–Al145 formed, and N103–H104 parted"}, {"state": "the surface after the step", "is": "a minimum", "lengths_Å": {"Al145–N103": 1.81}, "bonded_neighbours_Å": {"N103": "H105 1.02, Al87 1.79, Al145 1.81", "N109": "H110 1.02, H104 1.02, Al89 1.90, Al145 1.99", "Al145": "O157 1.76, N103 1.81, N109 1.99, C146 1.97"}, "bader_charges_e": {"N103": -1.98, "N109": -1.61, "Al145": 2.49}, "gap_eV": {"r²SCAN+rVV10": 3.74, "HSE06-D3(BJ)": 4.46}, "band_edges_from_the_vacuum_eV": {"r²SCAN+rVV10": {"highest_filled": -5.45, "lowest_empty": -1.71}, "HSE06-D3(BJ)": {"highest_filled": -6.06, "lowest_empty": -1.6}}, "dipole_e_Å": -0.32, "other_bonds_since_the_reactants": "H104–N109 and N109–Al145 formed, and N103–H104 parted"}, {"state": "the leaving gas", "is": "a molecule of CH₄", "lengths_Å": {"H111–C150": 1.09}, "bonded_neighbours_Å": {"H111": "C150 1.09", "C150": "H111 1.09, H153 1.09, H151 1.09, H152 1.09"}, "bader_charges_e": {"H111": -0.01, "C150": 0.02}, "homo_lumo_gap_eV": {"r²SCAN+rVV10": 9.74, "HSE06-D3(BJ)": 10.18}}]}, "structures": {"about": "Positions in Å of the reacting groups and the atoms that hold them, with the vacuum along +z. The slab is periodic in its plane, so two bonded atoms may be printed a cell apart. The minima and saddles are r²SCAN+rVV10's.", "the path's start": "Al87 0.61 8.72 17.59; Al89 3.31 10.25 17.47; N103 0.88 8.02 19.22; H104 3.62 9.09 19.80; H105 0.16 7.31 19.31; N109 3.52 10.05 19.36; H110 4.38 10.60 19.59; H111 2.75 10.46 19.89; Al145 1.65 7.94 20.91; C146 0.91 6.31 21.80; H147 0.83 6.38 22.89; H148 1.54 5.43 21.60; H149 -0.09 6.06 21.44; C150 1.46 9.70 21.85; H151 0.86 9.60 22.77; H152 0.93 10.44 21.24; H153 2.40 10.17 22.18; C154 4.00 7.53 22.96; C155 4.44 7.32 21.51; C156 5.71 8.11 21.23; O157 3.44 7.68 20.56; H158 4.79 7.19 23.63; H159 3.10 6.95 23.18; H160 3.80 8.58 23.16; H161 4.66 6.25 21.38; H162 6.03 8.00 20.19; H163 5.54 9.17 21.44; H164 6.53 7.77 21.87", "the saddle": "Al87 0.60 8.73 17.58; Al89 3.32 10.23 17.50; N103 0.80 8.10 19.25; H104 3.68 8.95 19.65; H105 0.11 7.35 19.36; N109 3.47 9.89 19.32; H110 4.24 10.49 19.67; H111 2.48 10.08 20.23; Al145 1.52 8.31 20.90; C146 0.33 7.75 22.36; H147 0.65 8.07 23.36; H148 0.23 6.66 22.41; H149 -0.68 8.14 22.22; C150 1.64 10.45 21.28; H151 0.55 10.39 21.37; H152 1.82 11.46 20.91; H153 2.07 10.42 22.28; C154 3.63 7.34 23.26; C155 4.12 7.25 21.82; C156 5.36 8.12 21.62; O157 3.14 7.59 20.88; H158 4.41 7.03 23.96; H159 2.76 6.70 23.41; H160 3.34 8.37 23.50; H161 4.42 6.20 21.64; H162 5.73 8.04 20.59; H163 5.12 9.17 21.82; H164 6.17 7.82 22.29", "the path's end": "Al87 0.62 8.74 17.55; Al89 3.32 10.23 17.49; N103 0.96 8.27 19.24; H104 4.45 9.60 19.58; H105 0.26 7.65 19.64; N109 3.50 9.88 19.35; H110 3.39 10.77 19.84; H111 4.91 13.22 21.10; Al145 2.33 8.64 20.38; C146 1.87 9.64 22.02; H147 2.71 9.87 22.68; H148 1.13 9.12 22.62; H149 1.42 10.61 21.75; C150 4.04 12.80 21.61; H151 3.19 12.79 20.93; H152 3.80 13.42 22.47; H153 4.25 11.79 21.96; C154 3.43 6.62 22.88; C155 4.21 6.83 21.59; C156 5.36 7.82 21.77; O157 3.37 7.23 20.52; H158 4.07 6.19 23.65; H159 2.60 5.94 22.71; H160 3.03 7.57 23.25; H161 4.65 5.86 21.32; H162 5.92 7.95 20.84; H163 4.98 8.79 22.08; H164 6.06 7.47 22.54"}, "notes_on_the_results": {"doubts": ["The path's start lies 0.53 eV above the adsorbed complex. No path up to it was converged, so a higher saddle may lie there. Or a much easier way may start from that complex.", "By the path's start, N103–H104 parted too. The equation doesn't show that, and the energies include it."]}, "run_times": ["search for the step's paths with the learned potential PET-MAD and D3(BJ) (164 atoms): 7,668 s on 16 vCPUs (Intel Xeon).", "first guesses at the step's saddles with the learned potential PET-MAD and D3(BJ) (164 atoms): 749 s on 16 vCPUs (AMD EPYC).", "searches for saddles and their ends with a learned potential, and not DFT, 3 runs (164 atoms): 51 to 224 s each on one shared H100.", "turning groups about their bonds, with no energies: 3 s on 4 vCPUs (Intel Xeon).", "relaxations with a learned potential, and not DFT, 2 runs (159 to 164 atoms): 49 to 60 s each on one shared H100.", "checks of the proposed structures with the learned potential PET-MAD and D3(BJ), 2 runs (164 atoms): 36 to 467 s each on 8 vCPUs (AMD EPYC).", "r²SCAN+rVV10 relaxation in our DFT code, with the learned potential PET-MAD choosing the steps, 11 runs (144 to 164 atoms): 34 to 88 s each on 16 vCPUs (AMD EPYC).", "r²SCAN+rVV10 single point in our DFT code, with a search for lower electronic states, 14 runs (144 to 164 atoms): 37 to 99 s each on 16 vCPUs (AMD EPYC, Intel Xeon).", "r²SCAN+rVV10 relaxation of a molecule in our DFT code, with the learned potential PET-MAD choosing the steps, 3 runs (5 to 20 atoms): 21 to 46 s each on 8 vCPUs (AMD EPYC).", "r²SCAN+rVV10 single point of a molecule in our DFT code, with a search for lower electronic states, 3 runs (5 to 20 atoms): 20 to 35 s each on 8 vCPUs (AMD EPYC).", "r²SCAN+rVV10 search for saddles and their ends in our DFT code, with the learned potential PET-MAD choosing the steps (164 atoms): 1,495 s on 16 vCPUs (AMD EPYC).", "search for the lowest product with the learned potential PET-MAD and D3(BJ) (164 atoms): 612 s on 16 vCPUs (Intel Xeon).", "rev-vdW-DF2 single point in our DFT code, with a search for lower electronic states, 2 runs (144 to 159 atoms): 32 to 34 s each on 16 vCPUs (AMD EPYC).", "RPBE single point in our DFT code, with a search for lower electronic states, 2 runs (144 to 159 atoms): 18 to 20 s each on 16 vCPUs (AMD EPYC).", "HSE06-D3(BJ) single point in our DFT code, with a search for lower electronic states, 2 runs (144 to 159 atoms): 12 s each on one H200.", "ωB97M-V single point in our DFT code, with a search for lower electronic states, 2 runs (144 to 159 atoms): 25 to 33 s each on one H200.", "rev-vdW-DF2 single point of a molecule in our DFT code, with a search for lower electronic states, 2 runs (5 to 20 atoms): 11 to 29 s each on 8 vCPUs (AMD EPYC).", "RPBE single point of a molecule in our DFT code, with a search for lower electronic states, 2 runs (5 to 20 atoms): 7 to 18 s each on 8 vCPUs (AMD EPYC).", "HSE06-D3(BJ) single point of a molecule in our DFT code, with a search for lower electronic states (20 atoms): 15 s on one H200.", "ωB97M-V single point of a molecule in our DFT code, with a search for lower electronic states (20 atoms): 18 s on one H200.", "HSE06-D3(BJ) single point of a molecule in our DFT code, with a search for lower electronic states (5 atoms): 15 s on 8 vCPUs (Intel Xeon).", "ωB97M-V single point of a molecule in our DFT code, with a search for lower electronic states (5 atoms): 31 s on 8 vCPUs (AMD EPYC).", "rev-vdW-DF2 single points on 4 structures in our DFT code, with a search for lower electronic states (164 atoms): 135 s on 16 vCPUs (AMD EPYC).", "RPBE single points on 4 structures in our DFT code, with a search for lower electronic states (164 atoms): 83 s on 16 vCPUs (AMD EPYC).", "HSE06-D3(BJ) single points on 4 structures in our DFT code, with a search for lower electronic states (164 atoms): 53 s on one H200.", "ωB97M-V single points on 4 structures in our DFT code, with a search for lower electronic states (164 atoms): 122 s on one H200.", "r²SCAN+rVV10 force constants by finite differences in our DFT code, 5 runs (144 to 164 atoms): 243 to 618 s each on 16 vCPUs (AMD EPYC).", "r²SCAN+rVV10 force constants by finite differences in our DFT code, 2 runs (5 to 20 atoms): 77 to 292 s each on 8 vCPUs (AMD EPYC, Intel Xeon)."]}